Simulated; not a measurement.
{"compound": "Co(hmds)2(thf)", "formula": "C16H44CoN2OSi4", "g_per_mol": 451.8, "ligands_with_charges_guessed_from_their_bond_lengths": {"hmds": "C[Si](C)(C)[N-][Si](C)(C)C, bound by 1 N", "thf": "C1CCOC1, bound by 1 O"}, "crystal": "The start is a measured structure (at 180 K, Eichhöfer et al., 2014, doi:10.1021/ic401677j; COD 4337251). Some of its sites were disordered, and only one of each was kept. As it's used here, it's in Pbcn and is made of molecules, with 4 C16H44CoN2OSi4 in a primitive cell.", "method": "Plane-wave PAW DFT in VASP 6.6.1, at 520 eV, without spin–orbit coupling. rev-vdW-DF2 relaxed the crystal, with its cell and in its starting symmetry unless a mode at Γ proved clearly unstable, and the free molecule. r²SCAN-D4, r²SCAN+rVV10 and, in all but the dearest crystals, PBE0-D4 are single points on those structures. The compound is taken to stay this crystal and to evaporate whole: melting, other crystal forms, the loss of a ligand and decomposition weren't calculated, so a value doesn't show that it can be sublimed. Each molecule is in a cube that keeps it over 9 Å from its images, with a dipole correction. The crystal's k-mesh is 2×2×1 for its energies, in a primitive cell of 11.4×12.6×17.8 Å, and repeats over at least 10.5 Å for its relaxation. PBE0's exact exchange is cut off at 7 Å in both phases. No larger or smaller molecule was tried in the vapour. Every method shares rev-vdW-DF2's harmonic vibrations. The crystal has no thermal expansion or disorder, which overstates the entropy of sublimation and the pressure. The gas is ideal, with one conformer and any mirror image. Above its melting point the real pressure is the liquid's, which is lower. The vibrations come from finite differences, of 0.015 Å in the gas and 0.015 Å in the crystal, in a cell of 272 atoms at one k-point, with Phonopy and no dipole–dipole correction. Imaginary modes count as real, and none as under 8 cm⁻¹. By our own approximation, each group that can turn has a weak further spring, so that its entropy tends to a free rotor's and doesn't grow without limit.", "known_errors": ["In a check against measurements, rev-vdW-DF2 met our marks for enthalpies and temperatures, but missed our mark for changes between like compounds. They're mostly halides, carbonyls, cyclopentadienyls and β-diketonates, with no amide or alkoxide. Some vibrations, single points and gases' shapes were redone after its first scores.", "On 69 measured crystals the enthalpy's mean error was 13% in rev-vdW-DF2, 13% in r²SCAN-D4, 19% in r²SCAN+rVV10 and 11% in PBE0-D4, with biases of +8%, +3%, +17% and +3%. Part of that is the measurements', as two of one compound differ by 13% on average, in the 39 that have several. In rev-vdW-DF2 the change between 92 like pairs was off by 14 kJ/mol (81% of its mean size), with the right sign in 40 of the 53 changes of 10 kJ/mol or more.", "On 29, the kelvins at which a measured pressure is reached were off by 8%, 12%, 8% and 12%, in that order of methods, and the pressures by a mean 1.0, 1.6, 1.0 and 1.7 powers of ten. For the 16 metal-organics, hypothetical packings included, log10 of the calculated pressure over the measured one averaged +1.2, +1.9, +0.1 and +2.4, and 9 M(acac)3's entropies of sublimation were 12 to 20% too high, which r²SCAN+rVV10's high enthalpies offset.", "Hypothetical packings were off by 24% in 25 enthalpies and 15% in 6 temperatures, in rev-vdW-DF2. The worst temperature, ZrBr4's, was off by -44%.", "A second DFT program, our DFT code, repeated 44 early crystals' static energies on the same structures. It differed by a mean 1.5% in r²SCAN+rVV10, but was always lower in rev-vdW-DF2: by 4 to 7% for compounds with carbon, and by up to 18% for halides.", "In small crystals, 680 eV (six tested) or finer grids (five) moved the static energies by 0.6% at most. Another 3 Å on the least vacuum and the mesh's least repeat (eleven) moved them by up to 0.3%, or 2% in SbI3. A larger cell for the vibrations moved six crystals' entropies by up to 1.6%, and their lowest optical modes by up to 7%, but in 39 whose first cell had forces of over 0.04 eV/Å it moved the entropy by up to 6%, and in 17 of those a low mode by 10 to 58%. ", "For a random 30 early molecules of over 35 atoms, a longer search of the gas's shapes, from another seed, gained at most 0.6 kJ/mol (0.3% of the static energy). "], "spin": {"net_unpaired_electrons": "3", "about": "The lowest that was found in r²SCAN, for the molecule in its starting shape. It's held in both phases, with the crystal's molecules parallel.", "others_in_kJ_per_mol_above_it": {"1": 73, "5": 398}}, "sublimation": [{"change": "Co(hmds)2(thf), crystal → Co(hmds)2(thf), gas", "static_energy_kJ_per_mol": {"rev-vdW-DF2": 131.4, "r²SCAN-D4": 112.1, "r²SCAN+rVV10": 128.1, "range": "19.3 kJ/mol, 16% of their mean size"}, "enthalpy_at_298_K_kJ_per_mol": {"rev-vdW-DF2": 127.8, "r²SCAN-D4": 108.5, "r²SCAN+rVV10": 124.6, "range": "19.3 kJ/mol, 16% of their mean size"}, "entropy_at_298_K_and_1_bar_J_per_mol_K": 260, "zero_point_change_kJ_per_mol": -4.2}], "vapour_pressure_over_the_crystal": {"°C": [25, 75, 125, 175], "log10_Pa": {"r²SCAN-D4": [-0.4, 2.3, 4.3, 5.9], "r²SCAN+rVV10": [-3.2, -0.1, 2.2, 4.0]}, "K_at_which_it_is_133_Pa_(1_Torr)": {"rev-vdW-DF2": 406, "r²SCAN-D4": 344, "r²SCAN+rVV10": 396, "range": "62 K, 16% of their mean size"}}, "parts_of_the_first_static_energy_kJ_per_mol": {"parting_the_rigid_molecules_in_rev-vdW-DF2": 145.1, "their_relaxing_in_the_gas_in_rev-vdW-DF2": -13.7, "the_D4_term_of_r²SCAN-D4": 87.6}, "in_rev-vdW-DF2": {"mean_bonds_Å": {"measured": {"Co–N": 1.898, "Co–O": 2.035}, "relaxed_crystal": {"Co–N": 1.857, "Co–O": 2.07}, "gas": {"Co–N": 1.849, "Co–O": 2.075}}, "crystal": {"density_g_per_cm3": 1.178, "short_contacts_between_molecules_Å": {"C···H": 2.75, "H···H": 2.27, "C···C": 3.61}, "lowest_optical_modes_at_Γ_cm-1": "11i 6 7 8 15 19 22 23 25 25 28 28", "space_group": "Pbcn", "hall_symbol": "-P 2n 2ab", "cell_Å_and_degrees": [12.597, 11.389, 17.753, 90.0, 90.0, 90.0], "fractional_sites": "Co 0.5000 0.6685 0.2500; Si 0.3495 0.6857 0.3877; Si 0.5741 0.7971 0.3899; O 0.5000 0.4867 0.2500; N 0.4729 0.7155 0.3483; C 0.4483 0.4131 0.1930; C 0.4917 0.2902 0.2071; C 0.2584 0.6096 0.3190; C 0.3651 0.5882 0.4732; C 0.2769 0.8246 0.4134; C 0.7002 0.7078 0.3918; C 0.5447 0.8398 0.4909; C 0.5976 0.9374 0.3359; H 0.4677 0.4506 0.1376; H 0.3615 0.4178 0.2017; H 0.4369 0.2212 0.1878; H 0.5682 0.2783 0.1779; H 0.2940 0.5314 0.2927; H 0.2349 0.6703 0.2736; H 0.1850 0.5816 0.3479; H 0.2874 0.5647 0.4976; H 0.4059 0.5056 0.4584; H 0.4122 0.6318 0.5174; H 0.3170 0.8775 0.4567; H 0.1966 0.8046 0.4343; H 0.2687 0.8795 0.3626; H 0.7239 0.6817 0.3345; H 0.6883 0.6267 0.4247; H 0.7665 0.7567 0.4176; H 0.4731 0.8945 0.4967; H 0.6120 0.8914 0.5132; H 0.5351 0.7627 0.5278; H 0.5253 0.9922 0.3357; H 0.6184 0.9193 0.2766; H 0.6624 0.9896 0.3611"}, "gas": {"Co(hmds)2(thf)": {"search": "The learned potential OrbMol-v2 relaxed 40 shaken starts, with any groups turned, and no other isomer tried. DFT relaxed the shape that it has in the crystal's start, and the potential's lowest. They ended within 0.3 kJ/mol.", "ligand_atoms_at_bonding_distance": "Co has 2 N and 1 O", "dipole_D_in_r²SCAN": 4.89, "symmetry_within_0.3_Å": {"symmetry_number": 2, "is_chiral": true}, "lowest_modes_cm-1": "16 20 25 28 34 47 49 59 65 66 75 83", "structure_Å": "Co -0.004 0.004 -0.001; Si 2.296 2.044 -0.281; Si 1.862 0.448 2.344; Si -2.106 -2.234 0.317; Si -0.048 -2.267 -2.006; O -1.456 1.460 -0.272; N 1.460 0.884 0.708; N -0.769 -1.577 -0.579; C -2.354 1.535 -1.421; C -1.722 2.553 0.660; C -3.416 2.548 -1.013; C -2.622 3.507 -0.114; C 1.314 2.442 -1.846; C 2.520 3.678 0.643; C 3.991 1.421 -0.821; C 0.920 1.553 3.552; C 3.708 0.620 2.708; C 1.405 -1.345 2.703; C -2.764 -0.988 1.575; C -3.548 -2.648 -0.835; C -1.626 -3.792 1.262; C -0.894 -1.578 -3.547; C -0.187 -4.150 -2.051; C 1.789 -1.858 -2.107; H -2.731 0.520 -1.611; H -1.769 1.873 -2.294; H -0.752 2.973 0.961; H -2.225 2.133 1.548; H -3.872 3.044 -1.881; H -4.216 2.055 -0.436; H -3.260 4.107 0.550; H -2.017 4.194 -0.728; H 0.364 2.948 -1.610; H 1.077 1.538 -2.432; H 1.900 3.116 -2.493; H 3.043 4.412 0.006; H 1.548 4.115 0.925; H 3.110 3.560 1.565; H 4.668 1.285 0.036; H 4.463 2.138 -1.513; H 3.908 0.453 -1.340; H -0.169 1.435 3.422; H 1.165 2.616 3.396; H 1.162 1.301 4.598; H 4.303 -0.063 2.081; H 3.902 0.359 3.762; H 4.085 1.642 2.547; H 1.853 -2.027 1.962; H 0.316 -1.505 2.686; H 1.772 -1.639 3.701; H -3.200 -0.105 1.080; H -1.979 -0.635 2.264; H -3.557 -1.455 2.184; H -4.396 -3.055 -0.259; H -3.274 -3.396 -1.596; H -3.906 -1.750 -1.365; H -1.349 -4.613 0.584; H -2.467 -4.140 1.886; H -0.768 -3.602 1.927; H -0.781 -0.483 -3.599; H -1.973 -1.806 -3.547; H -0.460 -2.004 -4.467; H 0.259 -4.531 -2.985; H -1.229 -4.506 -2.014; H 0.357 -4.611 -1.211; H 2.314 -2.152 -1.184; H 1.964 -0.782 -2.260; H 2.254 -2.398 -2.950"}}}, "doubts": ["Some of these results are doubtful; see the notes after them."], "notes_on_the_results": {"doubts": ["The crystal has no energy in PBE0-D4, whose run failed."]}, "run_times": ["r²SCAN single point on a molecule, to choose its spin, in VASP, 3 runs (68 atoms): 127 to 293 s each on 32 vCPUs (AMD EPYC).", "rev-vdW-DF2 relaxation of a crystal and its cell in VASP (272 atoms): 4,129 s on 32 vCPUs (AMD EPYC).", "rev-vdW-DF2 force constants of a crystal by finite differences in VASP, 15 runs (272 atoms): 2,602 to 4,285 s each on 32 vCPUs (AMD EPYC, Intel Xeon).", "phonons and free energies from the force constants, in Phonopy (272 atoms): 9 s on 4 vCPUs (AMD EPYC).", "single points on a crystal, up to r²SCAN+rVV10, in VASP (272 atoms): 3,387 s on 32 vCPUs (AMD EPYC).", "single points in VASP, with no result as it passed its time limit: 54,004 s on 32 vCPUs (AMD EPYC).", "single points in VASP, with no result as it passed its time limit: 54,004 s on 60 vCPUs (Intel Xeon).", "rev-vdW-DF2 single point on a molecule in its crystal's shape, in VASP (68 atoms): 1,805 s on 32 vCPUs (AMD EPYC).", "a search of a molecule's shapes, with the learned potential OrbMol-v2 (68 atoms): 296 s on 8 vCPUs (AMD EPYC).", "rev-vdW-DF2 relaxation of a molecule in VASP, 2 runs (68 atoms): 1,981 to 2,088 s each on 32 vCPUs (AMD EPYC, Intel Xeon).", "rev-vdW-DF2 force constants of a molecule by finite differences in VASP, 16 runs (68 atoms): 2,519 to 7,281 s each on 32 vCPUs (AMD EPYC, Intel Xeon).", "single points on a molecule, up to r²SCAN+rVV10, in VASP (68 atoms): 2,528 s on 32 vCPUs (AMD EPYC).", "single points on a molecule, up to PBE0, in VASP (68 atoms): 10,163 s on 32 vCPUs (AMD EPYC)."]}